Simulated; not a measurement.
{"formula": "Ac2FeSbO7", "space_group": "Imma", "property": "electric field gradients and quadrupole couplings", "method": {"name": "r²SCAN+U (U = 2.5 eV on Fe)", "program": "dft", "known_error": "In our tests on 74 crystals, none a known magnet or with a U, 83 quadrupole couplings lay typically 10% from the measured ones, but small ones can be far off, and in four salts with nearly degenerate d orbitals Fe's Mössbauer splittings were mostly 1.6 to 3 times too large."}, "notes": ["The gradients are for atoms at rest. Vzz is the tensor's principal value of largest size. A coupling is the size of eQVzz/h, for the isotope's tabulated quadrupole moment Q (Stone, IAEA, INDC(NDS)-0833, 2021). A site's number counts its element's sites in the structure's order.", "Spin–orbit coupling is left out, which can move the gradients at and beside Sb. In our tests it moved some heavy elements' by next to nothing, and Bi's in Bi₂Se₃ by over half.", "We haven't compared a gradient at Ac1 and Ac2 with measurement, so the known error doesn't cover it.", "The gradients are those of the magnetic state, whose order, uneven filling of the orbitals or slight distortion can give a site a gradient or an asymmetry that the structure's symmetry forbids. Where it makes a site's atoms differ, the largest is given. An NQR line leaves out the hyperfine field of that order, which would split it.", "The remaining notes are on the crystal's structure and ground state.", "In our tests on oxides, the gap in r²SCAN with a U missed measured ones by 0.5 eV on average, and was about as often too wide as too narrow.", "r²SCAN+U can choose the wrong magnetic order, or give one to a crystal that really has none."], "caution": "Some of these results are doubtful; see the notes after them.", "values": {"sites": {"Fe": {"Vzz_1e21_V_per_m2": -6.16, "asymmetry": 0.16}, "Ac1": {"Vzz_1e21_V_per_m2": -36.3, "asymmetry": 0.08}, "Ac2": {"Vzz_1e21_V_per_m2": -41.3, "asymmetry": 0.18}, "Sb": {"Vzz_1e21_V_per_m2": 12.8, "asymmetry": 0.16, "Vzz_axis": "towards a neighbouring O", "isotope": "121Sb", "quadrupole_coupling_size_MHz": 168, "highest_NQR_line_MHz": 50.2}, "O1": {"Vzz_1e21_V_per_m2": 4.43, "asymmetry": 0.46, "isotope": "17O", "quadrupole_coupling_size_MHz": 2.74, "highest_NQR_line_MHz": 0.792}, "O2": {"Vzz_1e21_V_per_m2": 8.77, "asymmetry": 0.65, "isotope": "17O", "quadrupole_coupling_size_MHz": 5.43, "highest_NQR_line_MHz": 1.52}, "O3": {"Vzz_1e21_V_per_m2": 0.21, "asymmetry": 0.95, "isotope": "17O", "quadrupole_coupling_size_MHz": 0.128, "highest_NQR_line_MHz": 0.034}, "O4": {"Vzz_1e21_V_per_m2": 8.89, "asymmetry": 0.38, "isotope": "17O", "quadrupole_coupling_size_MHz": 5.5, "highest_NQR_line_MHz": 1.61}}}, "structure": {"cell": {"a": 7.596, "b": 7.674, "c": 10.801}, "sites": [["Fe", "4c", 0.25, 0.25, 0.25], ["Ac", "4a", 0, 0, 0], ["Ac", "4d", 0.25, 0.25, 0.75], ["Sb", "4b", 0, 0, 0.5], ["O", "4e", 0, 0.25, 0.1755], ["O", "4e", 0, 0.25, 0.5689], ["O", "4e", 0, 0.25, 0.8745], ["O", "16j", 0.1921, 0.0449, 0.3771]], "relaxed_in": "r²SCAN+U (U = 2.5 eV on Fe)", "starting_structure": "a guess, made by putting other elements into another crystal's structure, and relaxing or resizing it with learned potentials"}, "ground_state": {"method": "r²SCAN+U", "program": "dft", "energy_above_hull_meV_per_atom": 97, "magnetic_order": "antiferromagnetic"}, "notes_on_the_results": {"notes": ["By Löwdin's projections, Sb's p orbital along the axis of Vzz holds 0.57 electrons, and the two across it 0.58 each on average. These counts move charge from anions to cations, so they compare only between sites with like neighbours, and to about 0.03 electron. In our tests an imbalance of under 0.2 electron followed the gradient poorly.", "Where the asymmetry is near 1, Vzz's sign and axis say little."]}, "run_times": {"this_property": ["r²SCAN+U single point with electric field gradients (22 atoms, 5×5×5 k-mesh, spin-polarised): 21 s on 16 vCPUs (AMD EPYC).", "r²SCAN+U single point (22 atoms, 5×5×5 k-mesh, spin-polarised): 28 s on 16 vCPUs (AMD EPYC).", "Together these used 13 vCPU-minutes."]}}